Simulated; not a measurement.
{"formula": "BaFe4B4", "space_group": "P4_2/n", "property": "Bader charges", "method": {"name": "r²SCAN, with Bader's analysis of the density", "program": "our DFT code", "known_error": "In our tests on over 100 crystals, our DFT code's and VASP's mean charges of an element differed by 0.01 e in the median, and by about 0.3 e at most, in perchlorates, where our DFT code's match a calculation with all the electrons."}, "notes": ["A Bader charge is not an oxidation state: in a salt it's usually smaller, and in an alloy it also counts how the atoms share the space.", "Our own script averages the atoms' charges, and gives any maximum of the density on a bond between two like atoms of a non-metal or metalloid to those atoms.", "Electrons between the atoms, as in an electride, count as an atom's unless the density has a maximum there.", "The remaining notes are on the crystal's structure and ground state.", "r²SCAN puts the magnetic metals Cr, Fe and Co too low in energy beside many of their compounds, so one that has been made can seem unstable, most of all where that element is among its competing phases.", "r²SCAN can give a metal moments that are too large, or that the real one lacks, and can choose the wrong order."], "values": {"mean_charges_e": {"Ba": 1.17, "Fe": 0.37, "B": -0.67}, "mean_basin_volumes_Å3": {"Ba": 21.0, "Fe": 10.8, "B": 10.3}}, "structure": {"origin_choice": 2, "cell": {"a": 7.389, "c": 3.86}, "sites": [["Ba", "2a", 0.25, 0.25, 0.25], ["Fe", "8g", 0.121, 0.6342, 0.1326], ["B", "8g", 0.0544, 0.9193, 0.1349]], "relaxed_in": "r²SCAN", "starting_structure": "a guess, made by putting other elements into a known structure and scaling its cell"}, "ground_state": {"method": "r²SCAN", "program": "our DFT code", "energy_above_hull_meV_per_atom": 259, "magnetic_order": "antiferromagnetic"}, "run_times": {"this_property": ["Our DFT code, r²SCAN single point with Bader charges (36 atoms, 256 k-points, spin-polarised): 78 s on 16 vCPUs (AMD EPYC)."]}}